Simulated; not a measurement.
{"material": "amorphous Ga₂Ti₂O₇ on monolayer WS₂", "family": "amorphous insulators on monolayer channels", "design": {"channel": "WS2", "host": "Ga", "guest": "Ti", "share": 0.5, "nitrogen": 0}, "what": "band alignment of amorphous Ga₂Ti₂O₇ and monolayer WS₂, as the mean of 16 stacks", "method": "A stack is periodic, with one perfect trigonal prismatic sheet of 12 formula units between the two faces of a film of the insulator. The film was melted and quenched alone by the learned potential PET-MAD, with every mass set to 25 u, and four hydrogens on each face, which extra anions balance (two H₂O in an oxide). Restraints kept it within 21 Å, the anions apart, and each hydrogen on an anion near its face. That potential, with D3's dispersion, laid the sheet on the film and set the stack's height. Then r²SCAN+rVV10 relaxed its atoms for up to about eight steps at Γ, and r²SCAN at one other k-point lined up the sheet and the film's middle by the potentials at their atoms. The insulator's edges are medians over 6 cells of the glass alone, which PET-MAD quenched and r²SCAN relaxed. They are from PBE0 with 1/ε∞ of exact exchange, in one snapshot of PET-MAD's zero-point and 300 K vibrations. The sheet is cut from the 2H crystal, as r²SCAN+rVV10 relaxes that. Its edges are the free sheet's in HSE06, each moved as spin–orbit coupling moves r²SCAN's. The code is our DFT code, but for the crystal, the spin–orbit shifts and the glass's ε∞, which are VASP's. The optical permittivity is from r²SCAN in VASP.", "check_against_measurements": {"summary": "This method failed its check, against 20 barriers for holes by photoemission on MoS₂ and WS₂ of one or more layers. A change of insulator was 1.31 eV off (root mean square), where 0.5 was allowed and predicting no change gives 1.28. The values were 1.0 eV off, and the worst, one each of TiO₂ and ZnO, 2.5 eV. Three changes of channel on silica were 0.95 eV off, against 0.57. Six conduction edges by internal photoemission were from 0.4 eV too low to 1.4 eV too high. These figures are from before hydrogen was tethered to the anions in the melt. The channel's gap, which the barrier for electrons subtracts, is unchecked, as are the density, the permittivity and the bonds.", "properties": {}}, "caveats": ["The barriers rest on the dipoles of the film's faces, which the potential and the assumed amount of hydrogen set, and the standard errors leave that out. The potential feels no long-range field, and nothing keeps a film unpolarised. So a stack's barriers are for the film's middle, between faces whose own can differ by 2 eV. An insulator that is grown on a sheet may meet it quite differently, and its screening of the sheet's gap isn't included.", "A stack has a gap if r²SCAN gives it over 0.3 eV at its one k-point. The others are averaged in, and the mean is unsound if they are the majority.", "By our own rule, a cell is partly crystallised if its cations' strongest Bragg peak is over half a perfect crystal's. Glassy ones have 0.15 to 0.4 of it, and some lie between.", "The hybrid's gaps of these glasses can miss those of real films by about 2 eV either way. Silica's is 9.9 eV against a measured 8.9 (Afanas'ev and Stesmans, 2000).", "The quick quench leaves defects in some films, such as molecules of water, or silicon with under four anions."], "percent_of_stacks_with_a_gap": 100.0, "channel_gap_ev": 2.09, "values": {"electron_barrier_ev": 0.601, "hole_barrier_ev": 2.67, "insulator_gap_ev": 5.362, "density_g_cm3": 3.992, "optical_permittivity": 3.95}, "standard_errors_of_sampling": {"electron_barrier_ev": 0.1, "hole_barrier_ev": 0.086, "insulator_gap_ev": 0.063, "density_g_cm3": 0.04, "optical_permittivity": 0.054}, "standard_deviation_between_stacks_ev": 0.332, "with_the_glass_edges_from": {"r2scan": {"electron_barrier_ev": -0.304, "hole_barrier_ev": 1.781}, "hse06": {"electron_barrier_ev": 0.236, "hole_barrier_ev": 2.498}, "dielectric_dependent_pbe0_at_rest": {"electron_barrier_ev": 0.62, "hole_barrier_ev": 2.919}}, "partly_crystallised_but_counted_with_the_rest": {"stacks": "0 of 16", "cells_of_the_glass": "0 of 6"}, "estimate_for_four_sheets": {"how": "No such stack was calculated. Four free sheets' edges are placed by the potentials at their outermost sheet's atoms, in the monolayer's line-up. They are from a 6×6 k-mesh, which can widen the gap by about 0.1 eV.", "electron_barrier_ev": 0.636, "hole_barrier_ev": 3.051, "channel_gap_ev": 1.674}, "definitions": "The barrier for holes is the channel's valence edge less the insulator's, and that for electrons is the insulator's conduction edge less the channel's. By our own rule, the glass's valence edge passes over one filled level for every 20 anions, which in oxides usually puts it 0.2 to 0.7 eV under the highest, and with nitrogen can put it further. Its conduction edge passes over up to as many empty levels that are spread over fewer than ten atoms.", "run_times": ["r²SCAN and HSE06 on the channel in our DFT code, 2 runs (3 to 12 atoms): 22 to 28 s each on 16 vCPUs (AMD EPYC, Intel Xeon).", "melt, quench and vibrations of the glass with PET-MAD, 6 runs (110 atoms): 2,395 to 4,242 s each on 4 vCPUs (AMD EPYC).", "r²SCAN relaxation of the glass in our DFT code, 6 runs (110 atoms): 220 to 949 s each on 16 vCPUs (AMD EPYC, Intel Xeon).", "levels of the glass in our DFT code, once with HSE06 and twice with dielectric-dependent PBE0, 6 runs (110 atoms): 337 to 811 s each on 16 vCPUs (AMD EPYC, Intel Xeon).", "melt and quench of the film with PET-MAD, 16 runs (133 atoms): 2,153 to 2,574 s each on 4 vCPUs (AMD EPYC).", "relaxation of the sheet on the film with PET-MAD and D3, 16 runs (169 atoms): 456 to 1,053 s each on 4 vCPUs (AMD EPYC).", "r²SCAN+rVV10 relaxation of the stack in our DFT code, 16 runs (169 atoms): 63 to 134 s each on 16 vCPUs (AMD EPYC, Intel Xeon)."]}